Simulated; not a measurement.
{"formula": "PdGeO4", "space_group": "C2/m", "property": "point defect", "of": {"defect": "N on O's site", "site": ["O", "4i", 0.3891, 0, 0.1441]}, "method": {"name": "HSE06 supercell at one k-point, with the atoms held where r²SCAN+rVV10 left them after a search in PBEsol, and corrected for its size", "program": "VASP 6.6.1, with our DFT code for the band gap and the permittivities, and pydefect 0.10.1 for the correction"}, "notes": ["Only the nearest neighbours are listed, so longer bonds may be left out.", "In such a compound of Pd, HSE06's gap may be too wide as well as too narrow, and the levels' depths err with it.", "The remaining notes are on the crystal's structure and ground state.", "In our tests on compounds of Rh, Ir, Pd, Pt or Au with oxygen or a halogen, the gap in r²SCAN+rVV10 was typically 30 to 50% narrower than HSE06's, which may itself be too wide."], "caution": "Some of these results are doubtful; see the notes after them.", "values": {"host_band_gap_eV": 3.11, "stable_charges": [0, -1], "transition_levels": [{"charges": "0/-1", "above_valence_band_eV": 2.1, "below_conduction_band_eV": 1.01}]}, "structure": {"cell": {"a": 8.943, "b": 2.937, "c": 5.132, "beta": 101}, "sites": [["Pd", "2a", 0, 0, 0], ["Ge", "2d", 0, 0.5, 0.5], ["O", "4i", 0.1097, 0, 0.3792], ["O", "4i", 0.3891, 0, 0.1441]], "relaxed_in": "r²SCAN+rVV10", "starting_structure": "a calculated one from the Alexandria database"}, "ground_state": {"method": "r²SCAN+rVV10", "program": "our DFT code", "energy_above_hull_meV_per_atom": 95, "magnetic_order": "none"}, "notes_on_the_results": {"notes": ["Charges from +1 to −1 were calculated, in a supercell of 72 atoms whose images lie 9.9 Å apart. There, at one mean-value k-point, away from Γ, VASP relaxed eight defect structures with PBEsol, and then, with r²SCAN+rVV10, the best at each charge that the defect held. A relaxation stops, often at its first step in the second functional, once it is predicted to gain under 4 meV more in the first or 8 meV in the second, and that gain is counted. One that runs out of steps may have up to 50 meV left. The size correction (after Kumagai and Oba) uses a static permittivity of 3.7 to 14.9 by axis. Of two sites it is on the one that is lowest at a charge of −1, by 0.50 eV in PBEsol. Its other charges were started only there, and on another site its levels may differ.", "VASP then ran HSE06 on four of the defect's structures and on the perfect cell, with the atoms held. Those are the states that were stable in r²SCAN or might become so, and the hybrid hasn't tested any other charge. The valence-band top is the perfect cell's highest level, moved by r²SCAN's step from its k-point to the true top, and the gap of 3.1 eV is HSE06's by our DFT code.", "As the Fermi level rises through the gap, the defect's charge goes from 0 to −1. (0/−1) lies 2.10 eV above the valence-band top and 1.01 eV below the conduction-band bottom. No positive state was found to be stable in the gap (though the crossing (+1/0) lies only 0.25 eV inside the valence band).", "Counting from the valence-band top, the study from r²SCAN+rVV10's energies, in the same gap, has (+1/0) at 0.43 eV; (0/−1) at 2.18 eV.", "At a charge of −1, it has 1 Ge at 1.92 Å and 2 Pd at 1.97 Å, where O had 1 Ge at 1.90 Å and 2 Pd at 1.99 Å. At a charge of 0, with one unpaired electron and 73% of the atoms' spin on one N, it has 2 Pd at 1.92 Å and 1 Ge at 1.94 Å, where O had 1 Ge at 1.90 Å and 2 Pd at 1.99 Å.", "At a charge of +1, HSE06 leaves a force of 1.2 eV/Å, net of any in the perfect cell, on an atom of a localised state that misses being stable by 0.25 eV, so that state might gain up to some tenths of an eV by relaxing."], "on_the_method": {"known_error": "Only two deep acceptors' levels were checked, which were 0.06 and 0.13 eV deeper than measured."}}, "run_times": {"this_property": ["Our DFT code, r²SCAN single point, 2 runs (6 atoms): 5 s (128 k-points) and 9 s (648 k-points) on 4 vCPUs (AMD EPYC).", "Our DFT code, r²SCAN single point with band energies, 3 runs (6 atoms, 128 k-points): from 6 s (bands at 45 k-points) to 8 s (bands at 235 k-points) on 4 vCPUs (AMD EPYC), summing to 20 s.", "Our DFT code, HSE06 single point with band energies (6 atoms, 128 k-points, bands at 4 k-points): 43 s on 16 vCPUs (AMD EPYC).", "Our DFT code, r²SCAN single point with band energies (6 atoms, 288 k-points, bands at 4 k-points): 7 s on 4 vCPUs (AMD EPYC).", "Our DFT code, r²SCAN DFPT Γ-point phonons, permittivity and Born charges with their ground state (6 atoms, 240 k-points, further k-points of its own for the field's response): 17 s on 16 vCPUs (AMD EPYC).", "pydefect, finite-size charge corrections, 15 runs: 2 to 4 s each on 4 vCPUs, summing to 37 s.", "Its runs, timed or not, include those on the perfect crystal, and the semilocal search for the defect's structures."]}}